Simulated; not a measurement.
{"formula": "TiPd2Zn", "space_group": "Fm-3m", "property": "Bader charges", "method": {"name": "r²SCAN, with Bader's analysis of the density", "program": "our DFT code", "known_error": "In our tests on over 100 crystals, our DFT code's and VASP's mean charges of an element differed by 0.01 e in the median, and by about 0.3 e at most, in perchlorates, where our DFT code's match a calculation with all the electrons."}, "notes": ["A Bader charge is not an oxidation state: in a salt it's usually smaller, and in an alloy it also counts how the atoms share the space.", "Our own script averages the atoms' charges, and gives any maximum of the density on a bond between two like atoms of a non-metal or metalloid to those atoms.", "Electrons between the atoms, as in an electride, count as an atom's unless the density has a maximum there."], "caution": "The crystal's structure or ground state is in some doubt; see the notes after the results.", "values": {"mean_charges_e": {"Ti": 1.55, "Pd": -0.91, "Zn": 0.27}, "mean_basin_volumes_Å3": {"Ti": 9.7, "Pd": 18.5, "Zn": 12.2}}, "structure": {"cell": {"a": 6.174}, "sites": [["Ti", "4a", 0, 0, 0], ["Pd", "8c", 0.25, 0.25, 0.25], ["Zn", "4b", 0.5, 0.5, 0.5]], "relaxed_in": "r²SCAN", "starting_structure": "a calculated one from the Open Quantum Materials Database"}, "ground_state": {"method": "r²SCAN", "program": "our DFT code", "energy_above_hull_meV_per_atom": 35, "magnetic_order": "none"}, "notes_on_the_results": {"notes": ["The remaining notes are on the crystal's structure and ground state.", "The crystal lies 35 meV per atom above another structure of this formula, one from Alexandria in space group I4/mmm."]}, "run_times": {"this_property": ["Our DFT code, r²SCAN single point with Bader charges (4 atoms, 15×15×15 k-mesh): 19 s on 4 vCPUs (Intel Xeon)."]}}